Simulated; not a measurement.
{"formula": "Mg2Pd3Cu", "space_group": "P-3m1", "property": "optical response and colour of a metal", "method": {"name": "r²SCAN", "program": "dft", "known_error": "In our tests on 21 metals, its reflectance near 633 nm missed the measured one by 4 percentage points in the median, but by 19 to 28 in copper, TiN and AuAl₂, and in an earlier test by 38 in VN."}, "notes": ["The spectrum is that of independent particles, without local fields or spin–orbit coupling. The free electrons' damping isn't calculated, but taken as 0.1 eV. The transitions between bands are smeared by 0.1 eV, and their lifetimes, which would smooth peaks and dips, are left out.", "A reflectance is a flat surface's at normal incidence, and the colour is that of its mirror reflection in daylight. They and ε are means over polarisations. The film is free-standing and has that mean ε, and the sunlight is AM1.5G. The sphere is far smaller than the wavelength, and a value for a range is a mean over photon energy.", "The lowest plasmon is taken as the first energy at which ε₁ rises through zero with an ε₂ under 2, or under 5 if that zero is sharp. The strongest peak of energy loss can lie far higher. Over 8 eV ε₁ often grazes zero, so the plasmon can be many eV wide, and another zero could have counted. Its energy hasn't been tested against measurement."], "values": {"unscreened_plasma_energy_of_free_electrons_eV": 5.16, "least_unscreened_plasma_energy_over_polarisations_eV": 4.39, "polarisation_of_plasmon_and_onset": "across c", "lowest_plasmon_eV": 15.22, "interband_onset_eV": null, "reflectance_percent": {"450 nm": 56, "550 nm": 58, "633 nm": 66, "650 nm": 67}, "permittivity_at_633_nm": {"ε1": -9.8, "ε2": 13}, "interband_ε2": {"0.5 eV": 71, "0.75 eV": 52, "1 eV": 34, "1.25 eV": 23, "1.5 eV": 19, "2 eV": 13, "3 eV": 8.4, "5 eV": 5.1}, "plasmonic_quality_−ε1/ε2_at_633_nm": 0.74, "colour_CIELAB": {"L*": 81, "a*": 4, "b*": 3, "C*": 5}, "sunlight_absorbed_by_an_opaque_piece_percent": 33, "daylight_through_a_10_nm_film_percent": 33, "width_of_hyperbolic_range_eV": 0.0, "absorption_of_a_small_sphere_in_water_um2_per_um3": {"400 to 700 nm": 23, "700 to 1350 nm": 4.7}, "mean_interband_ε2_from_800_to_2500_nm": 37}, "structure": {"cell": {"a": 4.359, "c": 5.333}, "sites": [["Mg", "2d", "1/3", "2/3", 0.1768], ["Pd", "1a", 0, 0, 0], ["Pd", "2d", "1/3", "2/3", 0.6664], ["Cu", "1b", 0, 0, 0.5]], "relaxed_in": "r²SCAN", "starting_structure": "a calculated one from the Alexandria database"}, "ground_state": {"method": "r²SCAN", "program": "dft", "energy_above_hull_meV_per_atom": 0, "magnetic_order": "none"}, "notes_on_the_results": {"notes": ["The free electrons' plasma energy is 5.16 eV (5.5 across c and 4.4 along c). The plasmon is given for light polarised across c, where the crystal conducts best. That polarisation's ε₁ first rises through zero at 7.08 eV, but with an ε₂ of 2.2 that is too damped to count as a plasmon. With such a loss a zero counts only if its width is under a fifth of its energy, and this one's width is 6.44 eV. The lowest zero that is sharp, or has little loss, is the plasmon at 15.22 eV.", "For light polarised across c, the ε₂ of the transitions between bands is already over 1 at 0.3 eV, the lowest energy that is looked at, so no onset is given. A clear window, in which it stays under 1 just above the plasmon, is looked for only where the plasmon lies under 5 eV.", "The absorption of a small sphere of it in water has no strong, clear peak between 0.5 and 5 eV, but rises to 93 μm² per μm³ by 5 eV. The sphere's plasmon needs ε₁ near −3.5 and a small ε₂."]}, "run_times": {"this_property": ["r²SCAN single point with independent-particle optics (6 atoms, 800 k-points, 43 empty bands, k·p interpolation between the k-points): 40 min on 4 vCPUs (AMD EPYC)."]}}